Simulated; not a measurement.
{"formula": "Eu2TeF2", "space_group": "I4/mmm", "property": "relaxed structure and formation energy", "method": {"name": "r²SCAN", "program": "dft", "known_error": "On oxides and halides in our tests, it missed measured formation enthalpies by 0.07 eV per atom and volumes by 1% on average. Its competing phases and elements may have used any of our builds. Put on one zero, their energies agreed within 0.13 meV per atom in nine of ten, but about one magnetic run in fifty ended in another state."}, "notes": ["A learned potential took the relaxation's first steps, and DFT finished it. No distortion of lower symmetry was looked for, except any that an order of spins or orbitals brings, so the crystal may be unstable against one.", "The values with spin–orbit coupling rest on a further run, with no atom moved and the spins started along c. All the others leave it out.", "The hull is built from a list of measured and predicted phases of these elements, in the same method. Most of those were relaxed by a learned potential and then loosely by DFT, which in a few left the potential's cell as it was.", "Our list of phases has no other structure of this formula, so none was compared.", "r²SCAN can make the volume of a compound of divalent Eu 5% too small.", "Its two gaps alone don't show whether spin–orbit coupling has inverted the bands.", "With spin–orbit coupling a gap in r²SCAN is usually too narrow, unless the bands are inverted, so it needn't be nearer the real one than the gap without.", "r²SCAN can choose the wrong magnetic order, or give one to a crystal that really has none."], "caution": "Some of these results are doubtful; see the notes after them.", "structure": {"cell": {"a": 4.115, "c": 13.064}, "sites": [["Eu", "4e", 0, 0, 0.3572], ["Te", "2a", 0, 0, 0], ["F", "4d", 0, 0.5, 0.25]], "relaxed_in": "r²SCAN", "before_relaxation": {"source": "a calculated one, made by putting other elements into a structure from the Materials Project or the Crystallography Open Database and relaxing it with the learned potential PET-OMat", "space_group": "I4/mmm", "cell": {"a": 4.138, "c": 13.134}, "sites": [["Eu", "4e", 0, 0, 0.3583], ["Te", "2a", 0, 0, 0], ["F", "4d", 0, 0.5, 0.25]]}}, "values": {"formation_energy_eV_per_atom": -3.238, "energy_above_hull_meV_per_atom": 3, "cohesive_energy_eV_per_atom": 4.92, "band_gap_eV": 0.5, "gap_is_direct": false, "least_direct_gap_eV": 0.55, "density_g_per_cm3": 7.05, "volume_Å3_per_atom": 22.13, "magnetic_order": "ferromagnetic", "kind_of_order_is_decided_in_this_method": false, "net_moment_μB_per_formula_unit": 14.0, "formation_energy_with_spin_orbit_eV_per_atom": -3.229, "band_gap_with_spin_orbit_eV": 0.24, "dimensions_of_bonding": 3, "is_polar": false, "nearest_neighbours_Å": {"Eu–F": 2.49, "Eu–Te": 3.46}, "neighbours": {"Eu": "4 F at 2.49 Å, 4 Te at 3.46 Å and 1 Eu at 3.73 Å [EuF₄Te₄ square antiprism]", "Te": "8 Eu at 3.46 Å", "F": "4 Eu at 2.49 Å"}, "lowest_mixture_of_other_formulas": [{"formula": "EuF2", "space_group": "Fm-3m", "share_of_atoms": 0.6, "formation_energy_eV_per_atom": -4.09, "structure_is_from": "the Materials Project"}, {"formula": "EuTe", "space_group": "Fm-3m", "share_of_atoms": 0.4, "formation_energy_eV_per_atom": -1.968, "structure_is_from": "the Materials Project"}], "energy_above_that_mixture_meV_per_atom": 3}, "notes_on_the_results": {"notes": ["Through its 4 Te and 4 F, Eu shares faces with 5 Eu, edges with 8 Eu, and corners with 8 Eu.", "The formation energy is relative to distorted bcc Eu (antiferromagnetic in r²SCAN), trigonal Te and F₂ molecules.", "The magnetic order is undecided, since the lowest states are too close to rank with confidence.", "The gap depends on the order: in r²SCAN and on the same k-points, another state, with opposed spins and no net moment, has a gap that is 0.19 eV wider.", "The band gap is indirect, from a point near k = (0.4, 0, 1) to the zone-boundary point k = (0, 0, 1). Both edges of the gap belong to the majority spin. The least direct gap within one spin lies at the zone-boundary point k = (0, 0, 1). r²SCAN puts europium's filled 4f states too high, so the real gap may be much wider than r²SCAN's. Here k is in the reciprocal axes of the conventional cell."]}, "run_times": {"relaxation_and_ground_state": ["r²SCAN single point, 15 runs (spin-polarised): from 9 s (5 atoms, 100 k-points) to 24 s (10 atoms, 196 k-points) on 4 vCPUs, summing to 4.1 min.", "r²SCAN single point, 3 runs (spin-polarised, light settings): from 8 s (10 atoms, 144 k-points) to 28 s (20 atoms, 128 k-points) on 16 vCPUs (Intel Xeon), summing to 51 s.", "r²SCAN relaxation (5 atoms, 147 k-points, spin-polarised, 5 steps): 19 s on 4 vCPUs (Intel Xeon).", "r²SCAN single point with band energies, 3 runs (5 atoms, spin-polarised): from 12 s (100 k-points, bands at 14 k-points) to 36 s (392 k-points, bands at 113 k-points) on 4 vCPUs (Intel Xeon), summing to 68 s.", "r²SCAN+SOC single point with band energies (5 atoms, 100 k-points, bands at 14 k-points): 24 s on 4 vCPUs (Intel Xeon).", "r²SCAN+SOC single point with band energies (5 atoms, 100 k-points, with a search for the band edges over many further k-points): 9 s on 16 vCPUs (Intel Xeon).", "Together these used 40 vCPU-minutes."]}}